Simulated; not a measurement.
{"formula": "La2NCl2F", "space_group": "Ibam", "property": "effective masses", "method": {"name": "r²SCAN without spin–orbit coupling or phonons, as the bare bands' conductivity masses, averaged over each edge's carriers at 300 K", "program": "The DFT code and BoltzTraP2 26.3.1", "known_error": "In our tests against HSE06 with spin–orbit coupling, r²SCAN's mean masses were 8% off for the electrons of 12 semiconductors and 13% off for the holes of nine, which were mostly too light."}, "notes": ["A carrier's mass is the harmonic mean over directions.", "The distance to the next band is the least at one k-point, among the states within 0.1 eV of the edge.", "Values are capped at 50 mₑ. A heavier mass is only rough, and the interpolation's noise can make it far too light.", "Coordinates of k are in the reciprocal axes of the conventional cell.", "The remaining notes are on the crystal's structure and ground state.", "The gap of a halide in r²SCAN is typically 25 to 35% too narrow, by our tests."], "structure": {"cell": {"a": 5.943, "b": 13.885, "c": 5.923}, "sites": [["La", "8j", 0.2163, 0.0907, 0], ["N", "4a", 0, 0, 0.25], ["Cl", "8j", 0.228, 0.3166, 0], ["F", "4b", 0.5, 0, 0.25]], "relaxed_in": "r²SCAN", "starting_structure": "a calculated one, made by putting other elements into a structure from the Materials Project or the Crystallography Open Database and relaxing it with the learned potential PET-OMat"}, "values": {"electron_mass_mₑ": 0.73, "electron_masses_by_direction_mₑ": {"along a": 0.63, "along c": 0.63, "along b": 1.1}, "electron_density_of_states_mass_mₑ": 0.75, "effective_density_of_conduction_states_at_300_K_per_cm3": 1.6e+19, "conduction_bottom_at": "Γ", "distance_to_the_next_conduction_band_eV": 0.89, "hole_mass_mₑ": 2.7, "hole_masses_by_direction_mₑ": {"along c": 0.95, "along a": 16, "along b": "over 50"}, "hole_density_of_states_mass_mₑ": 7.1, "effective_density_of_valence_states_at_300_K_per_cm3": 4.7e+20, "valence_top_at": "zone-boundary point k = (0.5, 0.5, 0)", "distance_to_the_next_valence_band_eV": 0.04}, "ground_state": {"method": "r²SCAN", "program": "dft", "energy_above_hull_meV_per_atom": 0, "magnetic_order": "none"}, "notes_on_the_results": {"notes": ["Holes, whose edge lies at the zone-boundary point k = (0.5, 0.5, 0): 0.95 mₑ along c, 16.3 along a and 210 along b, with a harmonic mean of 2.67. Their density-of-states mass, with all bands and valleys, is 7.10 mₑ. At the edge's own wavevector, the next band lies 0.46 eV lower. Among the states within 0.1 eV of the edge, that vertical distance falls to about 0.04 eV."]}, "run_times": {"this_property": ["r²SCAN single point with band energies, 2 runs (12 atoms, 36 k-points): 6 s (bands at 1 k-point) and 11 s (bands at 40 k-points) on 4 vCPUs (AMD EPYC).", "r²SCAN single point with band energies, 4 runs (12 atoms, 36 k-points): from 10 s (bands at 207 k-points) to 14 s (bands at 320 k-points) on 16 vCPUs (AMD EPYC), summing to 50 s.", "BoltzTraP2, band interpolation and Boltzmann transport (12 atoms, 4 bands, 460 irreducible k-points): 5 s on 4 vCPUs (AMD EPYC).", "Together these used 15 vCPU-minutes."]}}